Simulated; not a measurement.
{"formula": "Tl2LaMnBr8", "space_group": "P-1", "property": "orbital make-up of the electronic states", "method": {"name": "r²SCAN+U+rVV10 (U = 1.7 eV on Mn), with Löwdin's projections of the states", "program": "our DFT code", "known_error": "In our tests on eleven compounds of Cr to Ni, VASP's U, which acts on other orbitals than our DFT code's, gave the d states 1 to 9 points more of the valence edge, in one made the lowest empty state another band's, and moved the d states' centre up by up to 0.4 eV and the anion's p down by up to 0.6 in the five where those were compared, while another choice of orbitals often changes a share by 10 to 60% of itself."}, "notes": ["Our DFT code projects the states on free atoms' orbitals, made orthogonal by Löwdin's method, and our own script averages over energy, so counts and shares are approximate.", "A shell's centre is the mean energy of the middle 80% of its filled states, over all its element's atoms, and its marks are the means around their 10% and 90% points. Its count includes its share of the bonds, so a formally empty shell has one too.", "Energies are from the valence-band top, and states are counted down to −12 eV, or −17 for Tl 6s, Tl 6p, La 5d and Br 4p. A shell may have gaps between its marks, so its centre is a mean and needn't be a level. Weight in a distant band can pull a mark far out, and the centre too.", "The U lowers the filled states of the shell that it acts on and raises the empty ones, so these figures depend on its size.", "The shares of the highest filled and the lowest empty state are means over any states that are degenerate with them. Those within 0.3 eV can differ, since a flatter band nearby can outweigh that state.", "The rest of the states lies in shells that aren't named, such as most elements' outer s, or in no orbital, as between the atoms. Most metals' empty p shells aren't projected on, so their neighbours' counts and shares take in part of that weight.", "The d shell of La is wide enough to take in part of the neighbours' states, so its weight in the filled states can be too high.", "The f shell of La is empty in the free atom, so its count is mixed in from other states, and its weight in the filled states depends much on the projection.", "These states are calculated without spin–orbit coupling, which would split Br 4p and Tl 6p.", "The remaining notes are on the crystal's structure and ground state.", "In our tests on five chlorides and bromides, the gap in r²SCAN with a U was up to 1.5 eV too narrow.", "r²SCAN+U+rVV10 can choose the wrong magnetic order, or give one to a crystal that really has none."], "caution": "The crystal's structure or ground state is in some doubt; see the notes after the results.", "values": {"filled_shells": {"Tl 6s": {"electrons_per_atom": 1.9, "centre_eV": -3.42, "lower_mark_eV": -4.9, "upper_mark_eV": -0.3}, "Tl 6p": {"electrons_per_atom": 0.8, "centre_eV": null, "lower_mark_eV": null, "upper_mark_eV": -1.1}, "La 5d": {"electrons_per_atom": 1.6, "centre_eV": null, "lower_mark_eV": null, "upper_mark_eV": -1.1}, "La 4f": {"electrons_per_atom": 0.2, "centre_eV": -1.27, "lower_mark_eV": -2.4, "upper_mark_eV": -0.5}, "Mn 3d": {"electrons_per_atom": 5.1, "centre_eV": -4.03, "lower_mark_eV": -4.6, "upper_mark_eV": -1.8}, "Br 4p": {"electrons_per_atom": 5.4, "centre_eV": -1.79, "lower_mark_eV": -3.6, "upper_mark_eV": -0.6}}, "shares_within_0.3_eV_of_the_valence_band_top_percent": {"Br 4p": 79, "Tl 6s": 16, "Mn 3d": 2, "La 5d": 1, "Tl 6p": 1, "La 4f": 1, "the rest": 1}, "shares_within_0.3_eV_of_the_conduction_band_bottom_percent": {"Br 4p": 68, "Mn 3d": 24, "Tl 6s": 3, "La 5d": 2, "Tl 6p": 1, "the rest": 3}, "shares_of_the_highest_filled_state_percent": {"Br 4p": 82, "Tl 6s": 11, "Mn 3d": 3, "Tl 6p": 1, "La 4f": 1, "the rest": 1}, "shares_of_the_lowest_empty_state_percent": {"Br 4p": 67, "Mn 3d": 25, "La 5d": 4, "Tl 6p": 1, "the rest": 3}, "other_spins_edge_below_the_valence_band_top_eV": 0.03, "other_spins_edge_above_the_conduction_band_bottom_eV": 2.77, "top_and_bottom_have_opposite_spins": false}, "structure": {"cell": {"a": 6.765, "b": 7.241, "c": 8.389, "alpha": 77.5, "beta": 74.47, "gamma": 87.7}, "sites": [["Tl", "2i", 0.5628, 0.5268, 0.705], ["La", "1a", 0, 0, 0], ["Mn", "1b", 0, 0, 0.5], ["Br", "2i", 0.1296, 0.6823, 0.5689], ["Br", "2i", 0.2711, 0.0769, 0.2141], ["Br", "2i", 0.2175, 0.6459, 0.0144], ["Br", "2i", 0.2674, 0.143, 0.658]], "relaxed_in": "r²SCAN+U+rVV10 (U = 1.7 eV on Mn)", "starting_structure": "a calculated one from the Alexandria database"}, "ground_state": {"method": "r²SCAN+U+rVV10", "program": "our DFT code", "energy_above_hull_meV_per_atom": 113, "magnetic_order": "ferromagnetic", "kind_of_order_is_decided_in_this_method": false}, "notes_on_the_results": {"notes": ["Part of Tl 6p lies far down, among the s bands, which pull its lower mark down to −14.1 eV, and can pull its centre too, which comes out at −4.53 eV, so neither is given as a value.", "Part of La 5d lies far down, among the s bands, which pull its lower mark down to −13.5 eV, and can pull its centre too, which comes out at −3.41 eV, so neither is given as a value.", "The remaining notes are on the crystal's structure and ground state.", "The crystal's relaxation moved far from the starting structure.", "The magnetic order is undecided, since the lowest states are too close to rank with confidence.", "The electrons with a U may settle in several states, and this is the lowest that a search found in this cell."]}, "run_times": {"this_property": ["Our DFT code, r²SCAN+U+rVV10 single point with density of states (12 atoms, 80 k-points, 504-point k-mesh for the density of states, spin-polarised): 2.5 min on 16 vCPUs (Intel Xeon)."]}}